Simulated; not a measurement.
{"formula": "C6H10N8O8Zn3", "space_group": "P2_1/c", "property": "refractive index and optical absorption", "method": {"name": "r²SCAN+rVV10 by independent particles, moved to HSE06's gap, without excitons, local fields, phonons or spin–orbit coupling", "program": "dft", "known_error": "In our tests on 54 crystals with direct gaps over 1.2 eV, it missed the refractive index measured below the gap by 3% on average, while Abbe numbers were about a quarter too high, and absorption near the edge was often only half the measured."}, "notes": ["Local fields, which are strong in a molecule or a molecular ion, would lower the index most along its bonds, and can halve the birefringence, though they hardly changed a carbonate's.", "The onsets share the error of HSE06's gap. In our tests on 19 crystals other than halides to which it gave over 6 eV, HSE06 missed the measured gap, mostly an edge of absorption, by 0.65 eV on average, and was usually too narrow.", "Coordinates of k are in the reciprocal axes of the conventional cell.", "The remaining notes are on the crystal's structure and ground state.", "The gap in r²SCAN+rVV10 is typically 20 to 30% too narrow, by our tests."], "values": {"refractive_index_at_long_wavelengths": 1.64, "electronic_permittivity": 2.68, "refractive_index_at_589_nm": 1.65, "refractive_index_at_589_nm_by_polarisation": {"at 16° from c": 1.52, "along b": 1.7, "at 24° from a": 1.74}, "birefringence_at_long_wavelengths": 0.209, "birefringence_at_589_nm": 0.219, "abbe_number": 54, "onset_of_direct_absorption_at_1_per_μm_eV": 6.37, "onset_above_band_gap_eV": 0.15, "onset_of_direct_absorption_at_10_per_μm_eV": 7.09, "direct_absorption_at_589_nm_per_μm": 0, "efficiency_of_an_ideal_solar_cell_0.5_μm_thick_by_direct_absorption_percent": 0.0}, "structure": {"cell": {"a": 7.563, "b": 14.565, "c": 6.453, "beta": 98.85}, "sites": [["Zn", "2a", 0, 0, 0], ["Zn", "4e", 0.4562, 0.2105, 0.2006], ["C", "4e", 0.2744, 0.6385, 0.7003], ["C", "4e", 0.3936, 0.0262, 0.174], ["C", "4e", 0.4199, 0.5708, 0.7562], ["O", "4e", 0.0354, 0.5493, 0.1937], ["O", "4e", 0.2545, 0.0535, 0.0614], ["O", "4e", 0.3445, 0.2383, 0.4416], ["O", "4e", 0.4733, 0.5788, 0.2687], ["N", "4e", 0.022, 0.7057, 0.6191], ["N", "4e", 0.1014, 0.623, 0.6342], ["N", "4e", 0.1412, 0.7315, 0.1738], ["N", "4e", 0.3016, 0.7286, 0.7258], ["H", "4e", 0.0804, 0.613, 0.1886], ["H", "4e", 0.1162, 0.5117, 0.1283], ["H", "4e", 0.2206, 0.2593, 0.4124], ["H", "4e", 0.4467, 0.5661, 0.9279], ["H", "4e", 0.4558, 0.0971, 0.7888]], "relaxed_in": "r²SCAN+rVV10", "starting_structure": "a measured one from the Crystallography Open Database"}, "ground_state": {"method": "r²SCAN+rVV10", "program": "dft", "energy_above_hull_meV_per_atom": 172, "magnetic_order": "none"}, "notes_on_the_results": {"notes": ["Every transition is moved up by 1.53 eV, which makes the least direct gap 6.23 eV, as in HSE06. That is also its band gap, to within 0.02 eV.", "The transition across r²SCAN+rVV10's least direct gap, at the zone-boundary point k = (0.5, 0, 0), is forbidden or nearly so: its Kane energy 2|p|²/m is under 0.01 eV. The first transition at that point whose mean Kane energy is 1 eV or more lies 1.15 eV higher.", "Some polarisation reaches 1 per μm at 6.33 eV, and at 6.45 eV all of them do, a spread of 0.13 eV. The first polarisation lies perpendicular to the bc plane and the last nearly perpendicular to the ab plane, 73° apart.", "Up to 13 eV, the mean ε₂, smoothed by 0.1 eV, has a peak of 4.1 at 8.2 eV."]}, "run_times": {"this_property": ["HSE06 single point with band energies (70 atoms, 8 k-points, bands at 4 k-points): 27 s on 32 vCPUs (AMD EPYC).", "r²SCAN+rVV10 single point with independent-particle optics (70 atoms, 24 k-points, 12-point k-mesh for the optics, 328 bands, k·p interpolation between the k-points): 55 s on 16 vCPUs (AMD EPYC).", "r²SCAN+rVV10 single point with independent-particle optics (70 atoms, 24 k-points, 1 k-point for the optics, 114 empty bands): 46 s on 16 vCPUs (AMD EPYC).", "Together these used 41 vCPU-minutes."]}}